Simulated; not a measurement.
{"formula": "V3Rh5", "space_group": "Cmmm", "property": "magnetic ground state among collinear orders", "method": {"name": "r²SCAN", "program": "dft", "known_error": "On metals of V to Ni other than oxides and halides in our tests, it told rightly whether a magnet has a net moment or is an antiferromagnet in 82 of 96, made strong magnets' net moments 14% too large on average, and gave moments to 13 of 22 that have no magnetic order. Its competing phases and elements may have used any of our builds. Put on one zero, their energies agreed within 0.13 meV per atom in nine of ten, but about one magnetic run in fifty ended in another state."}, "notes": ["The moments are spins alone, and a site's is that within a sphere whose radius is about 0.4 of its atom's shortest bond.", "A label such as V1 counts that element's sites, in the structure's order.", "Plain r²SCAN's moments in the antiferromagnetic metals that we tested were about right where the measured ones are large, but 1 to 2 μB too high where those are about 2 μB or less. Plain r²SCAN also gives moments, small or large, to many metals that have no magnetic order."], "caution": "Some of these results are doubtful; see the notes after them.", "values": {"magnetic_order": "antiferromagnetic", "kind_of_order_is_decided_in_this_method": true, "net_moment_μB_per_formula_unit": 0.0, "site_moments_μB": {"V1": [0.84, -0.84], "V2": [0.59, -0.59], "Rh1": [0.06, -0.06]}, "list_of_orders": [{"order": "the ground state's order (spins opposed in none of the V2–V2 pairs at 3.59 Å, all at 3.69 Å, none of the V1–V1 pairs at 3.80 Å and all at 5.34 Å)", "energy_meV_per_magnetic_atom": -5.1}, {"order": "parallel spins", "energy_meV_per_magnetic_atom": 0}, {"order": "spins opposed in all of the V2–V2 pairs at 3.59 Å, half at 3.69 Å, none of the V1–V1 pairs at 3.80 Å and half at 5.34 Å", "energy_meV_per_magnetic_atom": 2.7}]}, "structure": {"cell": {"a": 7.362, "b": 7.732, "c": 3.799}, "sites": [["V", "2a", 0, 0, 0], ["V", "4j", 0, 0.2679, 0.5], ["Rh", "2b", 0.5, 0, 0], ["Rh", "4e", 0.25, 0.25, 0], ["Rh", "4h", 0.235, 0, 0.5]], "relaxed_in": "r²SCAN", "starting_structure": "a calculated one from the Alexandria database"}, "ground_state": {"method": "r²SCAN", "program": "dft", "energy_above_hull_meV_per_atom": 22}, "notes_on_the_results": {"notes": ["By their coarse meshes of k-points, the list's energies can be several meV off.", "Spins are parallel out to 3.59 Å, and opposed in all of the V2–V2 pairs at 3.69 Å and in none of the V1–V1 pairs at 3.80 Å. The spins form alternating (100) layers, 3.7 Å apart.", "This is the lowest state found from 14 collinear starts. The list's distances and energies, per V, are from rougher runs with fewer k-points, on the structure relaxed from parallel spins. With the full k-points, and relaxed only where that promised a gain, this state lies 4.4 meV per V below parallel spins. Relaxing this order promised next to no gain, so its structure is the one to which the parallel start relaxed. The list leaves out further states, from +3.0 up."]}}